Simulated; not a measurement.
{"formula": "Li3CeU2S6", "space_group": "C2/m", "property": "electric field gradients and quadrupole couplings", "method": {"name": "r²SCAN", "program": "dft", "known_error": "In our tests on 74 crystals, none a known magnet or with a U, 83 quadrupole couplings lay typically 10% from the measured ones, but small ones can be far off, and in four salts with nearly degenerate d orbitals Fe's Mössbauer splittings were mostly 1.6 to 3 times too large."}, "notes": ["The gradients are for atoms at rest. Vzz is the tensor's principal value of largest size. A coupling is the size of eQVzz/h, for the isotope's tabulated quadrupole moment Q (Stone, IAEA, INDC(NDS)-0833, 2021). A site's number counts its element's sites in the structure's order.", "Spin–orbit coupling is left out, which can move the gradients at and beside Ce and U. In our tests it moved some heavy elements' by next to nothing, and Bi's in Bi₂Se₃ by over half.", "The gradients are those of the magnetic state, whose order, uneven filling of the orbitals or slight distortion can give a site a gradient or an asymmetry that the structure's symmetry forbids. Where it makes a site's atoms differ, the largest is given. An NQR line leaves out the hyperfine field of that order, which would split it.", "The remaining notes are on the crystal's structure and ground state.", "r²SCAN leaves the 4f electron of trivalent Ce at the Fermi level, which can make an insulator a metal. A partly filled 4f shell has several states in r²SCAN, and a calculation can end in one that is up to 0.1 eV per atom above the lowest.", "A partly filled 5f shell has several states in r²SCAN, and a calculation can end in one that is up to 0.1 eV per atom above the lowest, with another gap and another ranking of the magnetic orders.", "The ground state's moments on uranium are the spins alone, without the orbital moments that spin–orbit coupling brings. The real moments on uranium, and their order, may be quite different, or they may vanish.", "r²SCAN puts the filled 5f levels of uranium too high and the empty ones too low, which can close a gap, and then makes its magnetic order unreliable.", "r²SCAN can give a metal moments that are too large, or that the real one lacks, and can choose the wrong order."], "caution": "Some of these results are doubtful; see the notes after them.", "structure": {"cell": {"a": 6.936, "b": 12.059, "c": 6.662, "beta": 110.24}, "sites": [["Li", "2a", 0, 0, 0], ["Li", "4g", 0, 0.3296, 0], ["Ce", "2d", 0, 0.5, 0.5], ["U", "4h", 0, 0.1664, 0.5], ["S", "4i", 0.246, 0, 0.7583], ["S", "8j", 0.2451, 0.1699, 0.2436]], "relaxed_in": "r²SCAN", "starting_structure": "a calculated one from the Alexandria database"}, "values": {"sites": {"Li1": {"Vzz_1e21_V_per_m2": 0.03}, "Li2": {"Vzz_1e21_V_per_m2": 0.03}, "Ce": {"Vzz_1e21_V_per_m2": null}, "U": {"Vzz_1e21_V_per_m2": null}, "S1": {"Vzz_1e21_V_per_m2": -0.35, "asymmetry": 0.64, "isotope": "33S", "quadrupole_coupling_size_MHz": 0.58, "highest_NQR_line_MHz": 0.309}, "S2": {"Vzz_1e21_V_per_m2": -0.45, "asymmetry": 0.2, "isotope": "33S", "quadrupole_coupling_size_MHz": 0.748, "highest_NQR_line_MHz": 0.377}}}, "ground_state": {"method": "r²SCAN", "program": "dft", "energy_above_hull_meV_per_atom": 52, "magnetic_order": "ferromagnetic", "kind_of_order_is_decided_in_this_method": false}, "notes_on_the_results": {"notes": ["In 10²¹ V/m², Vzz comes out as +3.53 (asymmetry 0.25) at Ce and +4.56 (asymmetry 0.24) at U. That isn't given as a value, since the f shell may be partly filled, and this calculation can't be relied on for which of its orbitals are filled.", "At S1 and S2, a coarser mesh of k-points may change the gradient by up to a quarter, or by 0.04 × 10²¹ V/m² where it is small.", "At Li1 the asymmetry comes out as 0.92, with Vzz at 76° to its shortest bond (to S), and 7Li's coupling and highest NQR line as 0.034 and 0.019 MHz. Only Vzz is given as a value, and it shows only that the gradient is near zero, since in a metal so small a one may be mostly the k-mesh's noise.", "At Li2 the asymmetry comes out as 0.19, with Vzz at 62° to its shortest bond (to S), and 7Li's coupling and highest NQR line as 0.026 and 0.013 MHz. Only Vzz is given as a value, and it shows only that the gradient is near zero, since in a metal so small a one may be mostly the k-mesh's noise.", "Where the asymmetry is near 1, Vzz's sign and axis say little.", "The remaining notes are on the crystal's structure and ground state.", "The magnetic order is undecided, since the lowest states are too close to rank with confidence.", "Spin–orbit coupling takes the ground state's density of states at the Fermi level from 0.12 to 0.17 per eV per atom."]}, "run_times": {"this_property": ["r²SCAN single point with electric field gradients, 2 runs (12 atoms, spin-polarised): 2.7 min (336 k-points) and 13 min (810 k-points) on 16 vCPUs (Intel Xeon)."]}}